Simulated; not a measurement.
{"formula": "Sc2Pt4GaSn", "space_group": "Amm2", "property": "plasma frequency and Fermi velocity", "method": {"name": "r²SCAN", "program": "The DFT code and BoltzTraP2 26.3.1", "known_error": "In our tests on 28 metals, its plasma frequencies missed the measured ones by 13% in the median and were mostly too high, most of all in the magnets Fe and FeSn, at 1.7 and 2.6 times the measured."}, "notes": ["BoltzTraP2 interpolated the bands from 605 irreducible k-points. The sums over the Fermi surface are at 300 K, without spin–orbit coupling. The plasma frequency is Drude's, unscreened. All electrons are taken to have one mean free path λ, which isn't calculated. Correlations that make electrons heavier are left out."], "structure": {"cell": {"a": 7.248, "b": 3.47, "c": 11.199}, "sites": [["Sc", "2a", 0, 0, 0], ["Sc", "2b", 0.5, 0, 0.0569], ["Pt", "4c", 0.1939, 0, 0.6533], ["Pt", "4c", 0.2911, 0, 0.4111], ["Ga", "2a", 0, 0, 0.2752], ["Sn", "2b", 0.5, 0, 0.7835]], "relaxed_in": "r²SCAN", "starting_structure": "a calculated one from the Open Quantum Materials Database"}, "values": {"plasma_frequency_eV": 3.32, "rms_fermi_velocity_1e5_m_per_s": 4.7, "resistivity_times_mean_free_path_1e-16_ohm_m2": 23.3, "lowest_plasma_frequency_eV": 2.53, "highest_plasma_frequency_eV": 4.43, "resistivity_times_mean_free_path_along_best_axis_1e-16_ohm_m2": 14.0, "resistivity_times_mean_free_path_along_worst_axis_1e-16_ohm_m2": 38.7}, "ground_state": {"method": "r²SCAN", "program": "dft", "energy_above_hull_meV_per_atom": 47, "magnetic_order": "none"}, "notes_on_the_results": {"notes": ["The plasma frequency is 4.43 eV along b, 2.66 along a and 2.53 along c, with a root mean square of 3.32. On their own k-mesh, these sums have 0.34 states per eV and atom at the Fermi level.", "The resistivity times λ is 14.0 × 10⁻¹⁶ Ω m² along b, 31.5 along a and 38.7 along c, with a harmonic mean of 23.3."]}, "run_times": {"this_property": ["r²SCAN single point with band energies (8 atoms, 324 k-points, bands at 102 k-points): 27 s on 4 vCPUs (AMD EPYC).", "r²SCAN single point with band energies, 4 runs (8 atoms, 324 k-points): from 14 s (bands at 264 k-points) to 25 s (bands at 605 k-points) on 16 vCPUs (AMD EPYC), summing to 77 s.", "BoltzTraP2, band interpolation and Boltzmann transport, 3 runs (8 atoms, 5 bands): from 5 s (102 irreducible k-points) to 7 s (605 irreducible k-points) on 4 vCPUs (AMD EPYC), summing to 18 s.", "Together these used 24 vCPU-minutes."]}}